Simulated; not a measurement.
{"material": "amorphous Ti₀.₆Hf₀.₄O₂ on Si", "family": "amorphous insulators on silicon, germanium and other cubic channels", "design": {"channel": "Si", "host": "Ti", "guest": "Hf", "share": 0.4, "nitrogen": 0}, "what": "one periodic stack of amorphous Ti₀.₆Hf₀.₄O₂ and Si(001), with two interfaces", "formula": "Hf15Ti23O92Si88", "method": "A stack is periodic, with two abrupt interfaces on Si(001), and has no native oxide, interlayer, hydrogen or fixed charge. The insulator has just enough extra anions to take the electrons of the faces' cut bonds. The insulator was melted and quenched between the faces by the learned potential PET-MAD, with every mass set to 25 u, under restraints that keep the channel whole, its back bonds free of anions, the anions apart and the film unpolarised. Then r²SCAN relaxed it for up to about eight steps at one k-point, with the channel's inner planes held, and lined up the two sides by the potentials at their atoms. The insulator's edges are medians over 6 cells of the glass alone, which PET-MAD quenched and r²SCAN relaxed. They are from PBE0 with 1/ε∞ of exact exchange, in one snapshot of PET-MAD's zero-point and 300 K vibrations. The channel's edges are HSE06's at r²SCAN's lattice, with the valence edge raised as spin–orbit coupling raises r²SCAN's. The code is our DFT code, but for the channel's lattice and spin–orbit shift and the glass's ε∞, which are VASP's.", "check_against_measurements": {"summary": "This method failed its check, against internal photoemission from one group on 12 channels and photoemission from seven groups on silicon. Between channels, a change in the insulator's conduction edge over the channel's valence edge was 0.68 eV off (root mean square), where 0.5 was allowed and predicting no change gives 0.70. A change of insulator was 0.69 eV off for electrons, against 0.64, and 0.87 for holes, against 0.92. Without silica, both were about twice as far off as predicting no change. Against internal photoemission, the conduction edges of insulators other than silica lay 0.5 eV too low on silicon, on average, and 0.5 eV too high on germanium. Barriers for holes were 0.7 eV too high on average, and Al₂O₃'s and HfO₂'s on silicon 0.9 to 2.3 eV too high. Nine of the alloy channels weren't compared, SiGe among them. The channel's gap, which the barrier for electrons subtracts, is unchecked, as are the density, the permittivity and the bonds.", "properties": {}}, "caveats": ["The potential feels no long-range field, and it sets where the ions near the interface end up, and so the interface's dipole. Melting eight pairs again in r²SCAN moved their mean barriers by up to 0.7 eV, and the standard errors leave that out.", "A stack has a gap if r²SCAN gives it over 0.3 eV at its one k-point. The others are averaged in, and the mean is unsound if they are the majority.", "By our own rule, a cell is partly crystallised if its cations' strongest Bragg peak is over half a perfect crystal's. Glassy ones have 0.15 to 0.4 of it, and some lie between.", "The hybrid's gaps of these glasses can miss those of real films by about 2 eV either way. Silica's is 9.9 eV against a measured 8.9 (Afanas'ev and Stesmans, 2000)."], "against_photoemission": "This very pair wasn't compared. In the check's TiO₂ on Si, the barrier for holes is 1.13 eV above one group's measured value. This design may miss by another amount.", "this_stack": {"electron_barrier_ev": 0.135, "hole_barrier_ev": 3.662, "r2scan_gap_at_one_k_point_ev": 0.043}, "mean_of_all_stacks": {"electron_barrier_ev": 0.3, "hole_barrier_ev": 3.497, "percent_with_a_gap": 60.0}, "partly_crystallised": false, "strongest_bragg_peak_of_the_cations": 0.46, "mean_atom_of_the_channel_faces": {"bonds_to_insulator_anions": 2.062, "bonds_to_insulator_cations": 0.0, "bonds_along_the_face": 0.0, "share_with_under_four_bonds": 0.0}, "largest_force_left_ev_angstrom": 0.051, "quench_ps": 13.8, "structure_from_learned_potential": {"lattice_angstrom": [[10.88, 0.0, 0.0], [0.0, 10.88, 0.0], [0.0, 0.0, 29.678]], "sites_fractional": [["Si", 0.9899, 0.9699, 0.4578], ["Si", 0.2687, 0.2665, 0.4559], ["Si", 0.0385, 0.5162, 0.4538], ["Si", 0.2372, 0.7299, 0.4572], ["Si", 0.5301, 0.007, 0.4602], ["Si", 0.7258, 0.2224, 0.4534], ["Si", 0.4841, 0.4649, 0.4568], ["Si", 0.7773, 0.7635, 0.4602], ["Si", 0.1349, 0.373, 0.4081], ["Si", 0.3785, 0.1149, 0.4156], ["Si", 0.1285, 0.8677, 0.4106], ["Si", 0.3834, 0.6216, 0.4145], ["Si", 0.6221, 0.3652, 0.4087], ["Si", 0.8833, 0.1211, 0.4143], ["Si", 0.6323, 0.8672, 0.4134], ["Si", 0.8795, 0.6188, 0.4141], ["Si", 0.0001, 0.2496, 0.3669], ["Si", 0.2511, 0.9991, 0.3674], ["Si", 0.9977, 0.7466, 0.3661], ["Si", 0.2566, 0.5043, 0.3655], ["Si", 0.4938, 0.2423, 0.3656], ["Si", 0.7532, 0.9989, 0.3675], ["Si", 0.5018, 0.7494, 0.3678], ["Si", 0.7503, 0.4984, 0.3675], ["Si", 0.125, 0.125, 0.3208], ["Si", 0.375, 0.375, 0.3208], ["Si", 0.125, 0.625, 0.3208], ["Si", 0.375, 0.875, 0.3208], ["Si", 0.625, 0.125, 0.3208], ["Si", 0.875, 0.375, 0.3208], ["Si", 0.625, 0.625, 0.3208], ["Si", 0.875, 0.875, 0.3208], ["Si", 0.0, 0.0, 0.2749], ["Si", 0.25, 0.25, 0.2749], ["Si", 0.0, 0.5, 0.2749], ["Si", 0.25, 0.75, 0.2749], ["Si", 0.5, 0.0, 0.2749], ["Si", 0.75, 0.25, 0.2749], ["Si", 0.5, 0.5, 0.2749], ["Si", 0.75, 0.75, 0.2749], ["Si", 0.125, 0.375, 0.2291], ["Si", 0.375, 0.125, 0.2291], ["Si", 0.125, 0.875, 0.2291], ["Si", 0.375, 0.625, 0.2291], ["Si", 0.625, 0.375, 0.2291], ["Si", 0.875, 0.125, 0.2291], ["Si", 0.625, 0.875, 0.2291], ["Si", 0.875, 0.625, 0.2291], ["Si", 0.0, 0.25, 0.1833], ["Si", 0.25, 0.0, 0.1833], ["Si", 0.0, 0.75, 0.1833], ["Si", 0.25, 0.5, 0.1833], ["Si", 0.5, 0.25, 0.1833], ["Si", 0.75, 0.0, 0.1833], ["Si", 0.5, 0.75, 0.1833], ["Si", 0.75, 0.5, 0.1833], ["Si", 0.125, 0.125, 0.1375], ["Si", 0.375, 0.375, 0.1375], ["Si", 0.125, 0.625, 0.1375], ["Si", 0.375, 0.875, 0.1375], ["Si", 0.625, 0.125, 0.1375], ["Si", 0.875, 0.375, 0.1375], ["Si", 0.625, 0.625, 0.1375], ["Si", 0.875, 0.875, 0.1375], ["Si", 0.993, 0.0068, 0.0917], ["Si", 0.2405, 0.2567, 0.0937], ["Si", 0.9928, 0.5078, 0.089], ["Si", 0.2447, 0.7539, 0.0894], ["Si", 0.4993, 0.0019, 0.0884], ["Si", 0.7486, 0.2534, 0.0898], ["Si", 0.4981, 0.5028, 0.0915], ["Si", 0.7401, 0.764, 0.0906], ["Si", 0.1177, 0.3754, 0.0448], ["Si", 0.3597, 0.1292, 0.0493], ["Si", 0.1185, 0.8877, 0.0449], ["Si", 0.3655, 0.6189, 0.0447], ["Si", 0.6251, 0.3848, 0.0437], ["Si", 0.861, 0.1179, 0.0444], ["Si", 0.6282, 0.8889, 0.0357], ["Si", 0.8631, 0.6445, 0.045], ["Si", 0.0023, 0.2301, 0.0017], ["Si", 0.2168, 0.0368, 0.998], ["Si", 0.9766, 0.7847, 0.9993], ["Si", 0.2698, 0.4653, 0.9968], ["Si", 0.4743, 0.2652, 0.0075], ["Si", 0.7519, 0.9395, 0.9621], ["Si", 0.4994, 0.7354, 0.0004], ["Si", 0.7197, 0.5435, 0.9975], ["O", 0.7791, 0.0445, 0.7245], ["Hf", 0.3331, 0.966, 0.8897], ["Ti", 0.3683, 0.8905, 0.5462], ["O", 0.1956, 0.7964, 0.7938], ["O", 0.754, 0.9332, 0.8249], ["O", 0.8956, 0.7145, 0.6216], ["O", 0.4304, 0.8162, 0.5999], ["O", 0.5543, 0.5141, 0.7771], ["O", 0.1367, 0.6218, 0.4695], ["O", 0.9792, 0.7296, 0.8805], ["O", 0.5013, 0.3185, 0.6579], ["O", 0.8747, 0.2474, 0.87], ["O", 0.4439, 0.1041, 0.8821], ["O", 0.0526, 0.9844, 0.508], ["O", 0.294, 0.5698, 0.7792], ["O", 0.9546, 0.9598, 0.6], ["O", 0.5309, 0.1725, 0.9704], ["O", 0.3301, 0.0511, 0.5558], ["Hf", 0.5691, 0.3882, 0.721], ["O", 0.5537, 0.4974, 0.5035], ["Ti", 0.8463, 0.9322, 0.772], ["O", 0.2968, 0.0025, 0.6685], ["O", 0.1982, 0.8519, 0.5838], ["O", 0.3789, 0.3655, 0.9845], ["Ti", 0.8355, 0.0837, 0.8631], ["O", 0.7472, 0.7127, 0.5106], ["Hf", 0.2747, 0.8313, 0.6476], ["Ti", 0.8562, 0.1866, 0.6986], ["Hf", 0.5658, 0.7247, 0.906], ["O", 0.4614, 0.2511, 0.7506], ["O", 0.8731, 0.8781, 0.4651], ["O", 0.9096, 0.8099, 0.7183], ["O", 0.2069, 0.0184, 0.8433], ["Ti", 0.6477, 0.9459, 0.6913], ["Hf", 0.8642, 0.618, 0.8445], ["O", 0.9663, 0.2267, 0.5606], ["O", 0.9374, 0.2978, 0.9587], ["Ti", 0.5951, 0.6863, 0.742], ["O", 0.1878, 0.5597, 0.8508], ["O", 0.6836, 0.3376, 0.9192], ["O", 0.375, 0.4393, 0.7104], ["Ti", 0.1614, 0.4426, 0.805], ["O", 0.0573, 0.7024, 0.9656], ["O", 0.9981, 0.087, 0.6805], ["O", 0.9484, 0.5124, 0.7921], ["Ti", 0.2953, 0.2921, 0.7425], ["O", 0.9609, 0.4985, 0.8887], ["O", 0.8922, 0.1228, 0.7983], ["Ti", 0.1083, 0.8177, 0.7362], ["O", 0.7588, 0.4486, 0.8397], ["O", 0.8006, 0.145, 0.6346], ["O", 0.0548, 0.302, 0.8165], ["O", 0.8014, 0.5184, 0.9531], ["Ti", 0.8947, 0.357, 0.5336], ["O", 0.5834, 0.5681, 0.692], ["Hf", 0.072, 0.8488, 0.8418], ["O", 0.9711, 0.3002, 0.6501], ["O", 0.603, 0.6325, 0.9756], ["Ti", 0.1786, 0.1123, 0.6773], ["O", 0.6633, 0.6466, 0.5917], ["Ti", 0.5638, 0.2083, 0.8045], ["Ti", 0.8451, 0.381, 0.9185], ["Hf", 0.8662, 0.3256, 0.804], ["O", 0.0319, 0.9542, 0.773], ["O", 0.3417, 0.639, 0.6537], ["O", 0.4631, 0.5918, 0.866], ["Ti", 0.5859, 0.4923, 0.8365], ["O", 0.6842, 0.2928, 0.7734], ["O", 0.5203, 0.0324, 0.7888], ["Ti", 0.9611, 0.1405, 0.6144], ["O", 0.1395, 0.1278, 0.6121], ["O", 0.5738, 0.0692, 0.6609], ["O", 0.5435, 0.7979, 0.6885], ["O", 0.5259, 0.3324, 0.8454], ["Hf", 0.3284, 0.6887, 0.8283], ["O", 0.4728, 0.5086, 0.6021], ["Hf", 0.5239, 0.6739, 0.6363], ["O", 0.1499, 0.4161, 0.74], ["Ti", 0.9061, 0.6323, 0.7435], ["O", 0.644, 0.2994, 0.5835], ["O", 0.268, 0.7779, 0.7146], ["O", 0.8908, 0.8873, 0.9718], ["O", 0.7497, 0.0625, 0.9257], ["O", 0.9821, 0.0023, 0.8634], ["O", 0.1999, 0.2193, 0.5012], ["Hf", 0.6187, 0.4712, 0.5639], ["O", 0.2249, 0.7838, 0.8796], ["Hf", 0.5955, 0.1826, 0.9094], ["O", 0.0941, 0.8525, 0.6691], ["O", 0.7522, 0.8913, 0.6513], ["Hf", 0.104, 0.6082, 0.9117], ["O", 0.2722, 0.9916, 0.9502], ["O", 0.2803, 0.3277, 0.8032], ["O", 0.4389, 0.7795, 0.9521], ["Ti", 0.9183, 0.8478, 0.6535], ["O", 0.0818, 0.6522, 0.7328], ["O", 0.6719, 0.1408, 0.8458], ["Ti", 0.0489, 0.8794, 0.5568], ["O", 0.4911, 0.9344, 0.506], ["O", 0.1873, 0.1464, 0.7459], ["Hf", 0.2504, 0.5853, 0.714], ["Hf", 0.3405, 0.4102, 0.6392], ["O", 0.677, 0.8551, 0.7526], ["O", 0.9266, 0.7606, 0.7999], ["Ti", 0.8284, 0.6684, 0.5645], ["Ti", 0.23, 0.182, 0.5611], ["O", 0.2565, 0.2593, 0.6763], ["O", 0.9991, 0.4399, 0.499], ["O", 0.486, 0.752, 0.7846], ["O", 0.6288, 0.1182, 0.4715], ["O", 0.9719, 0.7412, 0.5412], ["O", 0.3031, 0.3133, 0.584], ["O", 0.2856, 0.7974, 0.5025], ["O", 0.164, 0.4834, 0.6595], ["O", 0.9065, 0.5279, 0.6954], ["O", 0.374, 0.3683, 0.4694], ["O", 0.9274, 0.3008, 0.7356], ["Ti", 0.6326, 0.2197, 0.6387], ["Ti", 0.5816, 0.8965, 0.8079], ["O", 0.688, 0.8413, 0.9278], ["O", 0.2165, 0.5077, 0.9486], ["O", 0.7794, 0.3002, 0.4963], ["O", 0.6861, 0.657, 0.8582], ["O", 0.4757, 0.8477, 0.8622], ["O", 0.1106, 0.1372, 0.9833], ["Ti", 0.0244, 0.4113, 0.6897], ["Hf", 0.0906, 0.1194, 0.8046], ["O", 0.7463, 0.6338, 0.7604], ["O", 0.8172, 0.4956, 0.56], ["O", 0.713, 0.2975, 0.6872]]}, "structure_after_r2scan": {"lattice_angstrom": [[10.88, 0.0, 0.0], [0.0, 10.88, 0.0], [0.0, 0.0, 29.678]], "sites_fractional": [["Si", 0.9914, 0.9674, 0.4595], ["Si", 0.2721, 0.2681, 0.4554], ["Si", 0.0426, 0.5164, 0.4533], ["Si", 0.2382, 0.7277, 0.4573], ["Si", 0.532, 0.009, 0.4613], ["Si", 0.7299, 0.2187, 0.4554], ["Si", 0.4863, 0.4622, 0.4576], ["Si", 0.7818, 0.7624, 0.4618], ["Si", 0.1375, 0.373, 0.4077], ["Si", 0.3807, 0.115, 0.4163], ["Si", 0.1292, 0.8671, 0.4115], ["Si", 0.3868, 0.6208, 0.4155], ["Si", 0.6262, 0.3635, 0.4105], ["Si", 0.886, 0.1193, 0.4155], ["Si", 0.634, 0.8665, 0.4154], ["Si", 0.8816, 0.6189, 0.415], ["Si", 0.0003, 0.2493, 0.3669], ["Si", 0.2516, 0.9994, 0.3677], ["Si", 0.9987, 0.7471, 0.3662], ["Si", 0.2583, 0.5058, 0.3654], ["Si", 0.496, 0.243, 0.3662], ["Si", 0.7538, 0.9983, 0.368], ["Si", 0.5033, 0.7503, 0.3681], ["Si", 0.7511, 0.4985, 0.3679], ["Si", 0.125, 0.125, 0.3208], ["Si", 0.375, 0.375, 0.3208], ["Si", 0.125, 0.625, 0.3208], ["Si", 0.375, 0.875, 0.3208], ["Si", 0.625, 0.125, 0.3208], ["Si", 0.875, 0.375, 0.3208], ["Si", 0.625, 0.625, 0.3208], ["Si", 0.875, 0.875, 0.3208], ["Si", 0.0, 0.0, 0.2749], ["Si", 0.25, 0.25, 0.2749], ["Si", 0.0, 0.5, 0.2749], ["Si", 0.25, 0.75, 0.2749], ["Si", 0.5, 0.0, 0.2749], ["Si", 0.75, 0.25, 0.2749], ["Si", 0.5, 0.5, 0.2749], ["Si", 0.75, 0.75, 0.2749], ["Si", 0.125, 0.375, 0.2291], ["Si", 0.375, 0.125, 0.2291], ["Si", 0.125, 0.875, 0.2291], ["Si", 0.375, 0.625, 0.2291], ["Si", 0.625, 0.375, 0.2291], ["Si", 0.875, 0.125, 0.2291], ["Si", 0.625, 0.875, 0.2291], ["Si", 0.875, 0.625, 0.2291], ["Si", 0.0, 0.25, 0.1833], ["Si", 0.25, 0.0, 0.1833], ["Si", 0.0, 0.75, 0.1833], ["Si", 0.25, 0.5, 0.1833], ["Si", 0.5, 0.25, 0.1833], ["Si", 0.75, 0.0, 0.1833], ["Si", 0.5, 0.75, 0.1833], ["Si", 0.75, 0.5, 0.1833], ["Si", 0.125, 0.125, 0.1375], ["Si", 0.375, 0.375, 0.1375], ["Si", 0.125, 0.625, 0.1375], ["Si", 0.375, 0.875, 0.1375], ["Si", 0.625, 0.125, 0.1375], ["Si", 0.875, 0.375, 0.1375], ["Si", 0.625, 0.625, 0.1375], ["Si", 0.875, 0.875, 0.1375], ["Si", 0.9925, 0.0059, 0.0927], ["Si", 0.2405, 0.2556, 0.0942], ["Si", 0.9929, 0.5056, 0.0898], ["Si", 0.2451, 0.7535, 0.0907], ["Si", 0.5003, 0.0006, 0.0886], ["Si", 0.7482, 0.2542, 0.091], ["Si", 0.4971, 0.5054, 0.0916], ["Si", 0.7413, 0.7608, 0.0901], ["Si", 0.1168, 0.3744, 0.0456], ["Si", 0.3577, 0.1246, 0.0503], ["Si", 0.1173, 0.883, 0.0471], ["Si", 0.363, 0.6216, 0.0446], ["Si", 0.6241, 0.384, 0.0453], ["Si", 0.8589, 0.1174, 0.0462], ["Si", 0.6283, 0.8851, 0.0355], ["Si", 0.8617, 0.6357, 0.0449], ["Si", 0.0011, 0.2286, 0.0043], ["Si", 0.2118, 0.032, 0.001], ["Si", 0.9816, 0.7722, 0.0021], ["Si", 0.2712, 0.4632, 0.9998], ["Si", 0.4741, 0.2634, 0.0113], ["Si", 0.7557, 0.9179, 0.9644], ["Si", 0.4957, 0.7382, 0.9999], ["Si", 0.7144, 0.538, 0.9972], ["O", 0.7808, 0.0354, 0.7261], ["Hf", 0.3403, 0.9359, 0.8971], ["Ti", 0.3676, 0.8881, 0.546], ["O", 0.2034, 0.7774, 0.7959], ["O", 0.7577, 0.9211, 0.8245], ["O", 0.9049, 0.7044, 0.6228], ["O", 0.4329, 0.8074, 0.5999], ["O", 0.5641, 0.5002, 0.7759], ["O", 0.1392, 0.6202, 0.4716], ["O", 0.984, 0.7205, 0.8819], ["O", 0.5058, 0.3037, 0.6579], ["O", 0.8816, 0.2366, 0.8714], ["O", 0.4571, 0.0681, 0.8919], ["O", 0.0573, 0.9828, 0.5098], ["O", 0.3022, 0.5523, 0.7802], ["O", 0.9617, 0.9485, 0.6002], ["O", 0.5371, 0.171, 0.9755], ["O", 0.3115, 0.0444, 0.5538], ["Hf", 0.5742, 0.3768, 0.7199], ["O", 0.5581, 0.4933, 0.5047], ["Ti", 0.8527, 0.9175, 0.7708], ["O", 0.3081, 0.9869, 0.6708], ["O", 0.1996, 0.8405, 0.5865], ["O", 0.3799, 0.3632, 0.988], ["Ti", 0.844, 0.0732, 0.8605], ["O", 0.7533, 0.7048, 0.5122], ["Hf", 0.2817, 0.818, 0.648], ["Ti", 0.8613, 0.1733, 0.6994], ["Hf", 0.5748, 0.7058, 0.9063], ["O", 0.4716, 0.2379, 0.7506], ["O", 0.8742, 0.8784, 0.4711], ["O", 0.9178, 0.7994, 0.72], ["O", 0.2169, 0.998, 0.8473], ["Ti", 0.6524, 0.9341, 0.6913], ["Hf", 0.8703, 0.6068, 0.8465], ["O", 0.9995, 0.2235, 0.5625], ["O", 0.9337, 0.2979, 0.9617], ["Ti", 0.5979, 0.6763, 0.74], ["O", 0.1985, 0.5384, 0.8526], ["O", 0.6859, 0.3152, 0.9193], ["O", 0.3806, 0.4231, 0.7105], ["Ti", 0.176, 0.4216, 0.8069], ["O", 0.0605, 0.6907, 0.9674], ["O", 0.0008, 0.073, 0.6815], ["O", 0.9482, 0.5002, 0.7932], ["Ti", 0.3046, 0.274, 0.7421], ["O", 0.965, 0.4901, 0.8909], ["O", 0.9018, 0.1122, 0.8001], ["Ti", 0.1182, 0.8037, 0.7381], ["O", 0.7647, 0.4354, 0.8429], ["O", 0.8084, 0.1348, 0.6345], ["O", 0.0642, 0.2869, 0.8183], ["O", 0.7843, 0.5128, 0.9499], ["Ti", 0.9106, 0.3489, 0.5342], ["O", 0.5835, 0.556, 0.6909], ["Hf", 0.0786, 0.8362, 0.843], ["O", 0.9779, 0.2875, 0.6511], ["O", 0.5943, 0.6272, 0.9774], ["Ti", 0.1857, 0.0926, 0.6781], ["O", 0.6708, 0.6328, 0.5929], ["Ti", 0.5766, 0.1956, 0.8047], ["Ti", 0.8423, 0.3713, 0.9186], ["Hf", 0.8757, 0.3151, 0.8054], ["O", 0.0432, 0.9401, 0.7759], ["O", 0.3454, 0.6272, 0.6539], ["O", 0.4719, 0.5716, 0.8666], ["Ti", 0.5923, 0.4763, 0.8354], ["O", 0.6977, 0.2801, 0.7745], ["O", 0.5253, 0.0195, 0.7924], ["Ti", 0.9703, 0.1291, 0.6154], ["O", 0.1455, 0.1094, 0.6157], ["O", 0.5812, 0.0574, 0.6606], ["O", 0.5491, 0.7855, 0.6871], ["O", 0.5273, 0.3204, 0.8417], ["Hf", 0.3357, 0.6704, 0.8295], ["O", 0.4791, 0.4938, 0.6022], ["Hf", 0.5261, 0.6617, 0.6343], ["O", 0.1589, 0.3995, 0.7421], ["Ti", 0.9125, 0.6208, 0.7444], ["O", 0.6488, 0.2899, 0.5842], ["O", 0.2754, 0.763, 0.7159], ["O", 0.8955, 0.8761, 0.976], ["O", 0.7545, 0.0418, 0.9303], ["O", 0.9899, 0.9903, 0.8645], ["O", 0.1968, 0.2202, 0.4993], ["Hf", 0.6271, 0.4606, 0.5635], ["O", 0.2285, 0.7609, 0.8822], ["Hf", 0.6064, 0.1534, 0.916], ["O", 0.1026, 0.8461, 0.6721], ["O", 0.7632, 0.8824, 0.6534], ["Hf", 0.1108, 0.6004, 0.9129], ["O", 0.2634, 0.9778, 0.9537], ["O", 0.2914, 0.3057, 0.8043], ["O", 0.4443, 0.7856, 0.9496], ["Ti", 0.9282, 0.8384, 0.6538], ["O", 0.0898, 0.6387, 0.7345], ["O", 0.6767, 0.1301, 0.8489], ["Ti", 0.056, 0.8694, 0.5563], ["O", 0.4907, 0.9381, 0.5079], ["O", 0.197, 0.1292, 0.7478], ["Hf", 0.2577, 0.57, 0.7147], ["Hf", 0.3455, 0.3936, 0.6383], ["O", 0.6779, 0.844, 0.7523], ["O", 0.9344, 0.7449, 0.8009], ["Ti", 0.8356, 0.6576, 0.5646], ["Ti", 0.2103, 0.1767, 0.5589], ["O", 0.2636, 0.2417, 0.6779], ["O", 0.0049, 0.4375, 0.499], ["O", 0.4908, 0.7349, 0.7839], ["O", 0.6305, 0.1185, 0.4752], ["O", 0.9796, 0.7295, 0.5422], ["O", 0.2913, 0.2999, 0.5849], ["O", 0.2832, 0.7955, 0.5038], ["O", 0.1718, 0.4675, 0.6616], ["O", 0.9173, 0.5135, 0.697], ["O", 0.3752, 0.3685, 0.4724], ["O", 0.9367, 0.2854, 0.7367], ["Ti", 0.64, 0.2076, 0.6382], ["Ti", 0.5869, 0.8809, 0.8087], ["O", 0.7, 0.8173, 0.9291], ["O", 0.2221, 0.5038, 0.9507], ["O", 0.7905, 0.288, 0.5], ["O", 0.6918, 0.6492, 0.8565], ["O", 0.4794, 0.8231, 0.8617], ["O", 0.1079, 0.1339, 0.9859], ["Ti", 0.0322, 0.3951, 0.6915], ["Hf", 0.1048, 0.1027, 0.8074], ["O", 0.7509, 0.6247, 0.7568], ["O", 0.8272, 0.483, 0.5614], ["O", 0.7179, 0.2857, 0.6874]]}, "definitions": "The barrier for holes is the channel's valence edge less the insulator's, and that for electrons is the insulator's conduction edge less the channel's. By our own rule, the glass's valence edge passes over one filled level for every 20 anions, which in oxides usually puts it 0.2 to 0.7 eV under the highest, and with nitrogen can put it further. Its conduction edge passes over up to as many empty levels that are spread over fewer than ten atoms.", "run_times": ["r²SCAN and HSE06 on the channel's crystal in our DFT code (8 atoms): 26 s on 16 vCPUs (Intel Xeon).", "melt, quench and vibrations of the glass with PET-MAD, 6 runs (105 atoms): 894 to 1,101 s each on 4 vCPUs (Intel Xeon).", "r²SCAN relaxation of the glass in our DFT code, 6 runs (105 atoms): 194 to 494 s each on 16 vCPUs (AMD EPYC).", "levels of the glass in our DFT code, once with HSE06 and twice with dielectric-dependent PBE0, 6 runs (105 atoms): 345 to 821 s each on 16 vCPUs (AMD EPYC, Intel Xeon).", "melt and quench of the insulator on the channel with PET-MAD, 10 runs (218 atoms): 534 to 1,273 s each on 16 vCPUs (AMD EPYC, Intel Xeon).", "r²SCAN relaxation of the stack in our DFT code, 10 runs (218 atoms): 146 to 523 s each on 16 vCPUs (AMD EPYC, Intel Xeon)."]}